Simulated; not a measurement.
{"formula": "Ba2MgZn3Ge4", "space_group": "P-4m2", "property": "optical response and colour of a metal", "method": {"name": "r²SCAN", "program": "dft", "known_error": "In our tests on 21 metals, its reflectance near 633 nm missed the measured one by 4 percentage points in the median, but by 19 to 28 in copper, TiN and AuAl₂, and in an earlier test by 38 in VN."}, "notes": ["The spectrum is that of independent particles, without local fields or spin–orbit coupling. The free electrons' damping isn't calculated, but taken as 0.1 eV. The transitions between bands are smeared by 0.1 eV, and their lifetimes, which would smooth peaks and dips, are left out.", "A reflectance is a flat surface's at normal incidence, and the colour is that of its mirror reflection in daylight. They and ε are means over polarisations. The film is free-standing and has that mean ε, and the sunlight is AM1.5G. The sphere is far smaller than the wavelength, and a value for a range is a mean over photon energy. The dip is the lowest clear local minimum from 390 to 750 nm, and its place is only rough.", "The lowest plasmon is taken as the first energy at which ε₁ rises through zero with an ε₂ under 2, or under 5 if that zero is sharp. The strongest peak of energy loss can lie far higher. Over 8 eV ε₁ often grazes zero, so the plasmon can be many eV wide, and another zero could have counted. Its energy hasn't been tested against measurement."], "values": {"unscreened_plasma_energy_of_free_electrons_eV": 4.54, "least_unscreened_plasma_energy_over_polarisations_eV": 1.44, "polarisation_of_plasmon_and_onset": "across c", "lowest_plasmon_eV": 12.22, "interband_onset_eV": null, "reflectance_percent": {"450 nm": 53, "550 nm": 46, "633 nm": 44, "650 nm": 43}, "permittivity_at_633_nm": {"ε1": 9.3, "ε2": 17}, "dip_in_reflectance": {"wavelength_nm": 680, "reflectance_percent": 43}, "interband_ε2": {"0.5 eV": 27, "0.75 eV": 14, "1 eV": 9.7, "1.25 eV": 8.0, "1.5 eV": 13, "2 eV": 17, "3 eV": 19, "5 eV": 7.2}, "colour_CIELAB": {"L*": 74, "a*": 1, "b*": -6, "C*": 6}, "sunlight_absorbed_by_an_opaque_piece_percent": 47, "daylight_through_a_10_nm_film_percent": 24, "width_of_hyperbolic_range_eV": 0.33, "absorption_of_a_small_sphere_in_water_um2_per_um3": {"400 to 700 nm": 11, "700 to 1350 nm": 7.7}, "mean_interband_ε2_from_800_to_2500_nm": 12}, "structure": {"cell": {"a": 4.518, "c": 10.925}, "sites": [["Ba", "2g", 0, 0.5, 0.2549], ["Mg", "1a", 0, 0, 0], ["Zn", "1b", 0.5, 0.5, 0], ["Zn", "2g", 0, 0.5, 0.6274], ["Ge", "1c", 0.5, 0.5, 0.5], ["Ge", "1d", 0, 0, 0.5], ["Ge", "2g", 0, 0.5, 0.863]], "relaxed_in": "r²SCAN", "starting_structure": "a calculated one from the Alexandria database"}, "ground_state": {"method": "r²SCAN", "program": "dft", "energy_above_hull_meV_per_atom": 8, "magnetic_order": "none"}, "notes_on_the_results": {"notes": ["The free electrons' plasma energy is 4.54 eV (5.5 across c and 1.4 along c). The plasmon is given for light polarised across c, where the crystal conducts best. That polarisation's ε₁ first rises through zero at 1.56 eV, but with an ε₂ of 10 that is too damped to count as a plasmon. The lowest zero that is sharp, or has little loss, is the plasmon at 12.22 eV.", "Up to 8 eV, the mean ε₂ of the transitions between bands has a local peak of 21 at 2.7 eV. For light polarised across c, the ε₂ of the transitions between bands is already over 1 at 0.3 eV, the lowest energy that is looked at, so no onset is given. A clear window, in which it stays under 1 just above the plasmon, is looked for only where the plasmon lies under 5 eV.", "At 633 nm, by axis, ε is 6.0 + 11i across c and 16 + 27i along c. Depending on the polarisation, it reflects 39% across c and 54% along c, a contrast of 15 points.", "Between 0.5 and 5 eV, a small sphere of it in water absorbs with its most prominent peak at 1.56 eV, where its cross-section for each volume is 11 μm² per μm³ and ε is 0.01 + 10i for the polarisation that absorbs most. By 5 eV that cross-section has risen further, to 73. The sphere's plasmon needs ε₁ near −3.5 and a small ε₂.", "From 0.83 eV to 1.16 eV the crystal is hyperbolic: ε₁ is negative for one polarisation and positive for another, and in both larger in size than ε₂. The loss matters least at 0.97 eV, where ε is −22 + 14i across c and 13 + 8.6i along c. Its lower end is set by the positive ε₁, and just beyond it ε is 12 + 12i along c. Its upper end is set by the negative ε₁, and just beyond it ε is −10 + 11i across c."]}, "run_times": {"this_property": ["r²SCAN single point with independent-particle optics (10 atoms, 256 k-points, 74 empty bands, k·p interpolation between the k-points): 32 min on 4 vCPUs (AMD EPYC)."]}}